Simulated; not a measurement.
{"step": "SiN(CH3)2* + H* → HN(CH3)2* + Si*", "face": "C49-TiSi₂(021)", "about": "Part of a network of reactions for the thermal atomic layer deposition of TiSi2 on itself. The slab was cut from the crystal at rev-vdW-DF2's lattice (a = 3.537, b = 13.585, c = 3.572 Å), and is 8.6 Å thick, with its lowest 56% of atoms held and Si outermost. In rev-vdW-DF2 it had the lowest surface energy, by only 0.1%, of 34 endings of 9 low-index faces that aren't polar, each in its smallest cell, at chemical potentials midway between those of the film's equilibria with its two neighbouring solids. In rev-vdW-DF2's tests of this slab with Cl, CO and an adatom, a finer k-mesh than the energies' moved an energy of adsorption by up to 0.010 eV (0.7%), a wider cell (where the site was the same) by 0.01 eV (0.8%), and more held layers by 0.04 eV (3.3%), where the percentages are of those energies' mean size. By rev-vdW-DF2's static energies this ending would take up more Si even at the film's Si-poor limit, so a lone fragment here binds to a face that would probably be partly covered. The solid TiSi2 of a cycle's reactions is the usual form, against which this one's static energy is -0.015 eV an atom in rev-vdW-DF2. The film is taken to be this form of the crystal, though it may grow in another, or be amorphous.", "method": "Plane-wave PAW DFT in our DFT code. rev-vdW-DF2 made the structures and vibrations, from starts that learned potentials proposed, and r²SCAN+rVV10, optB88-vdW and RPBE are single points on those structures. optB88-vdW is close kin to rev-vdW-DF2, so their agreement shows little, and RPBE has no dispersion, so it binds large fragments too weakly. A star marks what is adsorbed. Each fragment is alone in its cell on a clean face, where a film that grows is crowded and rough. Energies are electronic, with no zero-point energy unless they say so. The slab is Ti30Si60, with its lowest 50 atoms held, in a cell of 1.36 nm² by 27.5 Å, with a dipole correction. Its k-mesh is 2×2 shifted for structures and 3×3 for energies, which are extrapolated from a Gaussian smearing of 0.2 eV. Each energy had a search for lower electronic states. rev-vdW-DF2's also tested for a magnet, and the other methods have spin only where it found one. Wavenumbers are with the slab held still, so by the reduced mass the stretch of a bond to one of its atoms is too low, by up to about half where that atom is much the lighter. Reactants and products are each at their lowest found, and apart, from runs that aren't among those timed here. Atoms count as bonded within 1.22 times the sum of their covalent radii plus 0.1 Å, and hollows of different stacking aren't told apart.", "search": "The learned potential PET-MAD began 18 scans and 40 guesses with the bonds half made, and refined the lowest. Another learned potential climbed from 32 copies of the lowest tops. DFT tried 3 of the lowest paths, and a lower one may exist. Moves between sites and conformers are taken to be faster than the step. One calculator jumped between all these structures, which is the likely cause of any warning on its trajectory's energy.", "known_errors": ["Against 15 barriers of small molecules on Ru, Rh, Ir and NiAl, derived from measurements (three are those of functionals that match molecular beams, one of them RPBE), the mean absolute error was 0.41 eV (46% of the mean size) in rev-vdW-DF2, 0.50 (55%) in r²SCAN+rVV10, 0.35 (39%) in optB88-vdW and 0.16 (18%) in RPBE. On average rev-vdW-DF2 put the 7 from the gas 0.56 eV (77%) too low, the 5 splittings on the surface 0.29 eV (31%) too low and the 3 recombinations 0.28 eV (22%) too high. In rev-vdW-DF2, 29 differences between them of over 0.2 eV (0.87 on average) were 58% off, and 86% had the right sign. So rev-vdW-DF2 missed our pass mark (0.2 eV and 25%, with differences under 50% off and 85% right in sign). RPBE met it. Trends between faces are barely tested. No measured case had a halogen, a precursor or a large ligand, or was on Mo or a silicide.", "A random 162 steps were searched again on PET-MAD alone, about three times as hard and from another seed. In rev-vdW-DF2 its top was over 0.1 eV lower (about 14% of a typical barrier) in 24, and that much higher in 11. Only 10 of the lower ones were converged saddles that lead to the products, and those were at most 0.5 eV lower.", "As a test of the program alone, VASP made r²SCAN+rVV10 single points on the same structures for 1099 steps of smaller fragments without spin. Its barriers differed from our DFT code's by a mean 0.004 eV (0.6% of their mean size), and by at most 0.03."], "outcome": "The top is a saddle that was converged on DFT's forces, with a negative curvature along its mode. DFT relaxations from its two sides gave the structures before and after it. Those could stop at 0.05 eV/Å, so either may be a shelf and no true minimum. It's the highest point of a path of several stages, not all of which DFT followed.", "top_above_the_reactants_eV": {"rev-vdW-DF2": 1.26, "r²SCAN+rVV10": 1.47, "optB88-vdW": 1.27, "RPBE": 1.12, "range": "0.35 eV, 27% of their mean size (0.21 eV without RPBE)"}, "reaction_energy_eV": {"rev-vdW-DF2": 0.41, "r²SCAN+rVV10": 0.44, "optB88-vdW": 0.35, "RPBE": 0.41, "range": "0.09 eV, 22% of their mean size (0.09 eV without RPBE)", "signs": "agree"}, "rates": {"about": "By transition-state theory, at kT/h over the highest in free energy of the top and the two sides, with no tunnelling, diffusion or count of equivalent paths. Where two fragments meet, a constant is per site, and is to be multiplied by both coverages. The adsorbate's atoms vibrate harmonically on a rigid slab, with imaginary modes and those under 50 cm⁻¹ raised to that, which understates the entropy of what is loosely bound.", "°C": [200, 300, 400], "forward": {"rev-vdW-DF2_zero_point_change_to_the_top_eV": 0.12, "rev-vdW-DF2_prefactor_over_the_top_at_300_°C_per_s": "6.9e+12", "log10_rate_constant_per_s": {"rev-vdW-DF2": [-1.9, 0.7, 2.5], "r²SCAN+rVV10": [-4.1, -1.1, 0.9], "optB88-vdW": [-2.0, 0.6, 2.4], "RPBE": [-0.4, 1.9, 3.6], "range": [3.7, 3.0, 2.7], "range_without_RPBE": [2.2, 1.8, 1.6]}}, "backward": {"rev-vdW-DF2_zero_point_change_to_the_top_eV": -0.05, "rev-vdW-DF2_prefactor_over_the_top_at_300_°C_per_s": "1.1e+13", "log10_rate_constant_per_s": {"rev-vdW-DF2": [4.5, 6.0, 7.1], "r²SCAN+rVV10": [2.6, 4.5, 5.8], "optB88-vdW": [3.7, 5.4, 6.6], "RPBE": [6.0, 7.3, 8.2], "range": [3.4, 2.8, 2.4], "range_without_RPBE": [1.9, 1.5, 1.3]}}}, "in_rev-vdW-DF2": {"apart": {"SiN(CH3)2*": "Si to 4 Si and 2 Ti", "H*": "H to 1 Si", "HN(CH3)2*": "N to 1 Si", "Si*": "Si to 2 Si and 2 Ti"}, "along_the_path": {"before": {"eV_against_the_top_on_the_structures_mesh": -0.79, "parting_N5–Si10_Å": 2.0, "forming_N5–H11_Å": 1.03, "bonded": "Si to 4 Si and 2 Ti"}, "top": {"eV_against_the_top_on_the_structures_mesh": 0.0, "parting_N5–Si10_Å": 2.9, "forming_N5–H11_Å": 1.02, "bonded": "Si to 4 Si and 2 Ti"}, "after": {"eV_against_the_top_on_the_structures_mesh": -0.64, "parting_N5–Si10_Å": 3.5, "forming_N5–H11_Å": 1.04, "bonded": "N to 1 Si; Si to 4 Si and 2 Ti"}}, "at_the_top": {"bonds_to_the_slab_Å": {"Si10–Si(s)": [2.59, 2.59, 2.62, 2.69], "Si10–Ti(s)": [2.65, 2.65]}, "own_bonds_Å": {"C1–N5": 1.46, "N5–C6": 1.46}, "bader_charge_e": -0.06, "bader_charges_e": {"C1": 0.33, "N5": -0.98, "C6": 0.33, "Si10": -0.14}, "work_function_eV": {"clean": 4.95, "with_it": 4.09}, "d_band_centre_of_the_bonded_atoms_when_clean_eV": 1.01, "largest_move_of_a_slab_atom_Å": 0.11, "wavenumbers_cm-1": "105i 44 53 85 117 124 162 187 220 236 266 379 799 917 1000 1057 1130 1150 1224 1391 1411 1413 1429 1441 1454 1457 2888 2889 2975 2978 3014 3015 3381", "structure_Å": "C1 0.00 0.00 3.50; H2 -0.76 -0.80 3.48; H3 0.28 0.19 4.55; H4 0.88 -0.36 2.95; N5 -0.54 1.19 2.83; C6 -1.73 1.74 3.47; H7 -2.54 0.99 3.44; H8 -1.56 2.02 4.53; H9 -2.07 2.63 2.92; Si10 -1.77 -0.17 0.60; H11 0.19 1.91 2.79; Si(s) -2.36 -0.84 -1.94; Ti(s) -2.52 1.72 -1.10; Ti(s) 0.20 -0.64 -1.10; Si(s) -4.18 -0.29 -0.36; Si(s) -1.56 -2.56 -0.36; Si(s) -0.09 1.76 0.03"}}, "run_times": ["a search for a fragment's poses with the learned potential PET-MAD (100 atoms): 654 s on 16 vCPUs (Intel Xeon).", "a search for a step's saddles with the learned potential PET-MAD (101 atoms): 2,064 s on 16 vCPUs (Intel Xeon).", "rev-vdW-DF2 search for a saddle and its ends in our DFT code, with the learned potential PET-MAD choosing the steps (101 atoms): 1,310 s on 16 vCPUs (AMD EPYC).", "rev-vdW-DF2 relaxation of a slab in our DFT code (90 atoms): 52 s on 16 vCPUs (Intel Xeon).", "rev-vdW-DF2 single point on a slab in our DFT code, with a search for lower electronic states, 3 runs (90 to 101 atoms): 22 to 345 s each on 16 vCPUs (AMD EPYC).", "r²SCAN+rVV10 single point on a slab in our DFT code, with a search for lower electronic states, 2 runs (90 to 101 atoms): 124 to 522 s each on 16 vCPUs (AMD EPYC, Intel Xeon).", "optB88-vdW single point on a slab in our DFT code, with a search for lower electronic states, 2 runs (90 to 101 atoms): 68 to 70 s each on 16 vCPUs (Intel Xeon).", "RPBE single point on a slab in our DFT code, with a search for lower electronic states, 2 runs (90 to 101 atoms): 38 to 149 s each on 16 vCPUs (AMD EPYC, Intel Xeon).", "searches for saddles and their ends with a learned potential, and not DFT (101 atoms): 20 s on one shared H100.", "rev-vdW-DF2 force constants of an adsorbate by finite differences in our DFT code, 2 runs (101 atoms): 418 to 508 s each on 16 vCPUs (AMD EPYC)."]}